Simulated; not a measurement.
{"material": "amorphous Si₃₉Ge₂₆Te₃₅", "family": "infrared chalcogenide glasses", "design": {"base": "Te", "second": "Ge", "second_percent": 26, "third": "Si", "third_percent": 39, "fourth": null, "fourth_percent": 0}, "nominal_atomic_percent": {"Ge": 26.0, "Si": 39.0, "Te": 35.0}, "method": "One cell of this glass, which learned potentials quenched from the melt and DFT then relaxed. One cell's values scatter about the glass's. The melts were cooled under a load, which was chosen to bring six trial glasses near their measured densities. So fast a quench leaves more disorder than a real glass has, and the composition may really crystallise or unmix. VASP then calculated the cells in r²SCAN+rVV10 at one k-point, without spin. A cell counts as relaxed if no force is over 0.15 eV/Å. A learned potential proposes how the ions follow a strain or a field, and directions in which it slides are pinned. That can leave one cell's modulus a fifth too high. The moduli are Voigt's averages, an upper bound. Neighbours are counted within 0.4 Å of the sum of their covalent radii but not across four-membered rings, and their means are over the atoms. The mean bond length averages each kind of bond's median. The formation energy is from the elements' crystals and molecules, whose runs had their own cutoff and k-meshes, with no correction. The electrons' responses are plain r²SCAN's. The spectrum is of independent electrons on a finer mesh, with the empty bands raised by HSE06's shift. Tauc's line is fitted where α is 100,000 to 400,000 per cm. The index is at 1550 nm, from that spectrum alone. The index leaves out the defects' absorption, below the Tauc gap or under 0.25 eV in r²SCAN. A nearly gapless cell's index can be a fifth from the others'.", "check_against_measurements": {"summary": "Against measurements on chalcogenide films and glasses, this method's mean error, and its root-mean-square error in a change, were: density 3% low and 4% (32 cases, and 1 with no value); Young's modulus 14% low and 20% (32 cases); index 7% high and 11% (18 cases); dielectric constant κ 4% high and 24% (8 cases, and 2 with no value); Tauc gap 22% low and 29% (27 cases). Over amorphous materials of all sorts, they were 1% high and 2% for 50 bond lengths, and 1% high and 13% for 53 coordination numbers. Between like materials the Tauc gap did no better than predicting no change. There were too few cases to judge dielectric constant κ. No formation energy or thermal conductivity was compared.", "properties": {"density": {"bar": "met", "least_change_taken_as_resolved": "10%"}, "Young's modulus": {"bar": "missed, with an error in a change of 20%, against a bar of 13% and 44% for predicting no change", "least_change_taken_as_resolved": "22%"}, "refractive index": {"bar": "missed, with an error in a change of 11%, against a bar of 3.5% and 22% for predicting no change", "least_change_taken_as_resolved": "13%"}, "mean bond length": {"bar": "missed, with an error in a change of 2.7% among films, against a bar of 2% and 22% for predicting no change", "least_change_taken_as_resolved": "4%"}, "mean coordination number": {"bar": "missed, with an error in a change of 13% (15% among films), against a bar of 10% and 69% for predicting no change", "least_change_taken_as_resolved": "17%"}}, "failed": {"Tauc gap, between like materials": "an error in a change of 29%, against a bar of 9% and 24% for predicting no change"}}, "atoms_in_the_cell": {"Ge": 26, "Si": 39, "Te": 35}, "density_g_per_cm3": 4.32, "youngs_modulus_gpa": 41.9, "mean_coordination": 3.3, "mean_bond_length_angstrom": 2.489, "formation_energy_ev_per_atom": 0.109, "bulk_modulus_gpa": 27.747, "shear_modulus_gpa": 16.783, "failures": [], "structure_from_the_learned_potential": {"cubic_cell_side_angstrom": 14.18, "positions_angstrom": {"Ge": [[2.218, 10.364, 7.271], [10.314, 12.37, 13.73], [2.139, 8.688, 9.001], [3.893, 13.736, 6.315], [7.134, 0.229, 0.051], [1.876, 8.171, 13.937], [10.65, 0.558, 0.11], [5.034, 0.222, 4.18], [7.17, 1.617, 4.236], [5.097, 10.092, 11.129], [7.858, 3.029, 6.181], [12.487, 1.165, 12.828], [0.565, 10.338, 2.681], [4.119, 7.121, 9.087], [11.779, 10.122, 8.412], [12.719, 10.29, 6.004], [6.101, 8.293, 9.821], [11.548, 11.614, 4.221], [6.998, 1.429, 9.92], [7.912, 13.044, 1.948], [3.833, 0.569, 12.154], [0.304, 3.585, 7.252], [5.386, 2.974, 9.001], [1.046, 3.403, 12.115], [5.36, 11.879, 9.422], [3.62, 1.748, 7.599]], "Si": [[1.699, 1.223, 11.343], [8.459, 5.94, 8.46], [6.183, 10.82, 13.185], [10.081, 2.817, 9.85], [8.751, 1.911, 13.643], [7.829, 6.787, 10.509], [12.863, 7.783, 0.734], [4.636, 2.657, 13.01], [3.638, 5.803, 11.065], [7.247, 4.854, 11.686], [8.363, 3.789, 0.891], [5.546, 1.798, 0.826], [7.465, 5.615, 13.881], [12.776, 10.06, 1.138], [11.767, 3.157, 2.679], [7.606, 9.421, 0.312], [3.382, 13.515, 0.059], [5.128, 4.045, 11.147], [4.746, 11.747, 0.649], [7.122, 9.359, 7.917], [8.913, 7.527, 13.871], [13.302, 3.256, 13.521], [5.452, 6.334, 0.695], [11.771, 3.84, 4.923], [9.055, 11.104, 1.152], [7.013, 12.872, 12.411], [0.333, 11.694, 6.779], [8.376, 2.76, 11.452], [6.689, 3.126, 2.381], [10.82, 10.255, 2.424], [10.486, 4.612, 1.338], [6.659, 4.532, 7.678], [11.012, 0.911, 2.461], [9.037, 0.178, 3.599], [4.29, 11.539, 7.263], [5.631, 13.823, 10.799], [10.688, 6.948, 1.251], [13.913, 8.122, 6.004], [3.524, 6.412, 13.393]], "Te": [[0.335, 13.757, 12.658], [9.41, 4.749, 4.932], [0.702, 7.568, 2.311], [1.424, 0.993, 8.854], [9.546, 12.73, 5.455], [10.183, 8.044, 3.469], [13.247, 12.332, 8.829], [12.414, 1.924, 6.335], [9.734, 8.094, 11.533], [12.926, 13.513, 3.006], [5.876, 8.507, 1.951], [5.609, 9.815, 5.958], [11.243, 4.62, 13.028], [10.78, 4.973, 8.812], [3.391, 0.993, 2.021], [14.101, 3.244, 1.744], [2.248, 11.14, 0.497], [2.228, 8.449, 5.492], [1.39, 5.057, 10.2], [2.714, 4.034, 14.074], [2.489, 9.746, 11.371], [8.954, 1.301, 8.008], [5.734, 12.002, 3.078], [13.693, 5.547, 5.191], [2.512, 3.095, 5.683], [9.301, 12.709, 11.393], [4.868, 6.051, 6.785], [12.331, 10.952, 13.006], [8.966, 7.94, 6.986], [13.897, 7.206, 12.706], [7.827, 11.68, 8.537], [4.996, 4.957, 2.843], [12.185, 1.534, 10.246], [13.728, 7.963, 8.588], [1.45, 13.506, 5.351]]}}, "structure_relaxed_by_dft": {"cubic_cell_side_angstrom": 14.201, "positions_angstrom": {"Ge": [[2.368, 10.367, 7.311], [10.237, 12.423, 13.776], [2.236, 8.643, 9.007], [4.105, 13.755, 6.353], [7.088, 0.253, 0.127], [1.898, 8.21, 13.836], [10.632, 0.588, 0.218], [4.951, 0.567, 4.212], [7.212, 1.731, 4.382], [5.117, 10.026, 11.205], [8.375, 3.024, 6.208], [12.473, 1.183, 12.946], [0.379, 10.467, 2.618], [4.121, 6.989, 9.033], [11.906, 10.034, 8.292], [12.877, 10.279, 5.906], [6.045, 8.181, 9.845], [11.644, 11.715, 4.215], [6.959, 1.393, 10.019], [7.924, 13.137, 2.033], [3.744, 0.53, 12.043], [0.263, 3.469, 7.367], [5.462, 2.95, 8.95], [0.948, 3.391, 12.078], [5.497, 11.808, 9.52], [3.657, 1.667, 7.693]], "Si": [[1.592, 1.199, 11.3], [8.385, 5.793, 8.465], [6.216, 10.831, 13.238], [10.014, 2.616, 9.837], [8.734, 1.93, 13.733], [7.807, 6.691, 10.507], [12.813, 7.804, 0.728], [4.588, 2.604, 12.956], [3.639, 5.695, 11.001], [7.265, 4.799, 11.74], [8.33, 3.808, 0.959], [5.443, 1.799, 0.829], [7.45, 5.611, 13.919], [12.714, 10.092, 0.987], [11.814, 3.25, 2.727], [7.625, 9.446, 0.357], [3.307, 13.568, 14.131], [5.166, 3.976, 11.115], [4.743, 11.883, 0.623], [7.133, 9.22, 7.968], [8.904, 7.531, 13.889], [13.259, 3.314, 13.56], [5.42, 6.342, 0.652], [11.803, 3.98, 4.94], [9.013, 11.172, 1.224], [6.993, 12.944, 12.49], [0.473, 11.693, 6.716], [8.382, 2.703, 11.525], [6.635, 3.092, 2.404], [10.851, 10.375, 2.405], [10.426, 4.663, 1.459], [6.728, 4.392, 7.479], [11.071, 0.996, 2.549], [9.057, 0.278, 3.66], [4.445, 11.571, 7.342], [5.603, 13.811, 10.824], [10.659, 6.984, 1.273], [14.104, 8.069, 5.829], [3.544, 6.425, 13.274]], "Te": [[0.237, 13.721, 12.598], [9.511, 5.008, 4.683], [0.445, 7.738, 2.521], [1.35, 0.93, 8.807], [9.676, 12.853, 5.505], [10.173, 8.172, 3.461], [13.151, 12.363, 8.621], [12.308, 1.966, 6.324], [9.685, 8.048, 11.523], [13.03, 13.619, 2.998], [5.899, 8.485, 1.972], [5.849, 9.998, 5.943], [11.138, 4.585, 13.087], [10.692, 4.796, 8.777], [3.151, 1.055, 1.758], [14.125, 3.437, 1.718], [2.241, 11.272, 0.502], [2.405, 8.528, 5.413], [1.382, 4.996, 10.124], [2.699, 4.062, 13.977], [2.459, 9.763, 11.405], [8.89, 0.828, 8.345], [5.65, 12.257, 3.056], [13.936, 5.464, 5.229], [2.495, 3.13, 5.856], [9.295, 13.226, 11.487], [4.933, 6.044, 6.719], [12.157, 10.936, 12.89], [8.934, 7.781, 6.99], [13.9, 7.088, 12.776], [8.029, 11.303, 9.006], [4.888, 4.932, 2.785], [12.232, 1.559, 10.361], [13.886, 7.933, 8.512], [1.647, 13.483, 5.344]]}}, "run_times": ["melt and quench on a learned NEP in LAMMPS, and an anneal on PET-MAD-S 1.6, 6 runs (100 atoms): 785 to 967 s each on 4 vCPUs (AMD EPYC, Intel Xeon).", "r²SCAN+rVV10 relaxation in VASP, 6 runs (100 atoms): 407 to 689 s each on 16 vCPUs (AMD EPYC, Intel Xeon).", "r²SCAN response to a field in VASP, 4 runs (100 atoms): 1,104 to 3,475 s each on 16 vCPUs (AMD EPYC, Intel Xeon).", "r²SCAN+rVV10 force constants in VASP, 4 runs (100 atoms): 455 to 588 s each on 16 vCPUs (AMD EPYC, Intel Xeon).", "r²SCAN+rVV10 elastic constants in VASP, 6 runs (100 atoms): 627 to 1,068 s each on 16 vCPUs (AMD EPYC, Intel Xeon).", "HSE06 levels in VASP, 4 runs (100 atoms): 101 to 179 s each on 16 vCPUs (AMD EPYC, Intel Xeon).", "r²SCAN optical spectrum in VASP, 4 runs (100 atoms): 308 to 549 s each on 16 vCPUs (AMD EPYC, Intel Xeon)."]}